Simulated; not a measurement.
{"formula": "Mg(NH3)2Cl2", "space_group": "C2/m", "property": "point defect", "of": {"defect": "interstitial Cl"}, "method": {"name": "r²SCAN+rVV10 supercell at one k-point, searched from several starting structures in PBEsol, corrected for its size, and set against HSE06's band edges", "program": "VASP 6.6.1, with our DFT code for the band edges and the permittivity, and pydefect 0.10.1 for the correction"}, "notes": ["Charges from +1 to −1 were calculated, in a supercell of 88 atoms whose images lie 10.9 Å apart. There, at one mean-value k-point, away from Γ, VASP relaxed eight defect structures with PBEsol, and then, with r²SCAN+rVV10, the best at each charge that the defect held. A relaxation stops, often at its first step in the second functional, once it is predicted to gain under 4 meV more in the first or 8 meV in the second, and that gain is counted. One that runs out of steps may have up to 50 meV left. The size correction (after Kumagai and Oba) uses a static permittivity of 4.0 to 5.5 by axis.", "Each charge's spin was chosen at a k-point that splits degenerate levels, and in PBEsol unless another came close there, so a higher one may be the true one. Only its likeliest places were calculated, so a lower one may have been missed. Only the nearest neighbours are listed, so longer bonds may be left out.", "The remaining notes are on the crystal's structure and ground state.", "The gap in r²SCAN+rVV10 is typically 20 to 30% too narrow, by our tests."], "caution": "Some of these results are doubtful; see the notes after them.", "values": {"stable_charges": null, "transition_levels": null, "formation_energy_with_fermi_level_at_valence_band_top_eV": null, "formation_energy_with_fermi_level_in_mid_gap_eV": null}, "structure": {"cell": {"a": 8.066, "b": 8.049, "c": 3.724, "beta": 90.97}, "sites": [["Mg", "2a", 0, 0, 0], ["N", "4i", 0.2654, 0, 0.0079], ["H", "4i", 0.316, 0, 0.7599], ["H", "8j", 0.1851, 0.3989, 0.8645], ["Cl", "4h", 0, 0.2162, 0.5]], "relaxed_in": "r²SCAN+rVV10", "starting_structure": "a calculated one from the Materials Project"}, "ground_state": {"method": "r²SCAN+rVV10", "program": "our DFT code", "energy_above_hull_meV_per_atom": 0, "magnetic_order": "none"}, "notes_on_the_results": {"notes": ["The perfect crystal gains by a distortion that a defect or a carrier set off in another calculation, so it is probably unstable at 0 K, and these numbers are for the undistorted form.", "The band edges are HSE06's, by our DFT code, 6.4 eV apart. Aligned by the mean electrostatic potential, HSE06's valence-band top lies 0.62 eV below r²SCAN+rVV10's, and its conduction-band bottom 0.26 eV above r²SCAN+rVV10's, whose gap is 5.49 eV with the supercell's settings. Unless it is said below, a deep level stays put while those edges move, so its depth changes by that edge's shift.", "The defect's levels aren't settled, since at a charge of −1 the whole cell rearranged.", "The study goes on without counting those runs of the defect, so none of the numbers below is settled. That leaves no calculated state at a charge of −1, though one there may be stable. It may lie far lower, so any formation energy below may be far too high, and any charge beyond those that were calculated is a guess. As the Fermi level rises through the gap, the defect's charge goes from +1 to 0. (+1/0) lies 2.41 eV above the valence-band top and 3.97 eV below the conduction-band bottom.", "At a charge of 0, with one unpaired electron and 88% of the atoms' spin on one N and one Cl, it has 1 N at 2.32 Å, 5 H at 2.32 to 2.70 Å, 1 Mg at 2.38 Å and 1 Cl at 2.95 Å, and 2 H atoms have moved 1.2 to 1.5 Å away from it. At a charge of +1, it has 1 N at 1.76 Å, and 2 H atoms have moved 1.1 to 1.4 Å away from it.", "Formation energy, not settled: 3.79 eV with the Fermi level in mid-gap (1.38 eV at the valence-band top and 3.79 eV at the conduction-band bottom), with a chemical potential, counted from the element at 0 K, of −1.92 eV for Cl, in equilibrium with N₂ gas at 1000 K and 1 bar, solid MgCl₂ from the Materials Project and solid NH₄Cl from the Materials Project. By these energies the crystal can't form from Cl₂, H₂ and N₂ at 1000 K and 1 bar (−1.20 eV for Cl, −0.71 eV for H and −1.03 eV for N), so the growth that needs the least of those gases is taken, whether or not it is the best. Under the conditions that favour it least, it costs 0.93 eV more.", "At a charge of +1 and −1 at least one starting structure didn't settle, or rearranged the whole cell, and is left out.", "These further numbers aren't settled. A state at a charge of −1 isn't counted, since the whole cell rearranged. If it is counted, then by r²SCAN+rVV10's own states, at +1, 0 and −1, (+1/−1) lies 2.17 eV above the valence-band top. The formation energy in mid-gap is then 2.54 eV, under the conditions of growth that favour the defect most.", "The remaining notes are on the crystal's structure and ground state.", "The crystal's relaxation began in space group C2 with 11 atoms in the primitive cell, and ended within 0.03 Å of the higher symmetry of space group C2/m."], "on_the_method": {"known_error": "This sort of defect wasn't checked systematically, but donors' levels deeper than 0.1 eV were 0.4 eV from measured ones on average, and anion vacancies' 0.6 eV; formation energies were 0.5 eV off for Schottky and Frenkel pairs, nearly all in halides, and a like calculation of neutral oxygen vacancies was 0.8 eV off."}}, "run_times": {"this_property": ["Our DFT code, r²SCAN single point, 2 runs (11 atoms): 6 s (72 k-points) and 12 s (320 k-points) on 4 vCPUs (Intel Xeon).", "Our DFT code, r²SCAN single point with band energies, 3 runs (11 atoms): from 7 s (72 k-points, bands at 5 k-points) to 11 s (72 k-points, bands at 151 k-points) on 4 vCPUs (Intel Xeon), summing to 27 s.", "Our DFT code, HSE06 single point (11 atoms, 54 k-points): 15 s on 16 vCPUs (Intel Xeon).", "Our DFT code, r²SCAN DFPT Γ-point phonons, permittivity and Born charges with their ground state (11 atoms, 72 k-points, further k-points of its own for the field's response): 19 s on 16 vCPUs (Intel Xeon).", "pydefect, finite-size charge corrections, 13 runs: 2 to 4 s each on 4 vCPUs, summing to 35 s.", "Its runs, timed or not, include those on the perfect crystal, and any on an element, but not those behind its hull of competing phases."]}}